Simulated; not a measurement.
{"formula": "Ti5NbIn6", "space_group": "Immm", "property": "orbital make-up of the electronic states", "method": {"name": "r²SCAN, with Löwdin's projections of the states", "program": "our DFT code", "known_error": "In our tests on 61 crystals, our DFT code and VASP agreed within 0.05 eV on a centre and 1 point on a share nine times in ten, but another choice of orbitals often changes a share by 10 to 60% of itself, and typically moves a centre by 0.1 eV, or by 0.3 for an early metal's d and 0.7 for a metal's p."}, "notes": ["Our DFT code projects the states on free atoms' orbitals, made orthogonal by Löwdin's method, and our own script averages over energy, so counts and shares are approximate.", "A shell's centre is the mean energy of the middle 80% of its filled states, over all its element's atoms, and its marks are the means around their 10% and 90% points. Its count includes its share of the bonds, so a formally empty shell has one too.", "Energies are from the Fermi level, and states are counted down to −17 eV. A shell may have gaps between its marks, so its centre is a mean and needn't be a level. Weight in a distant band can pull a mark far out, and the centre too.", "Densities of states are of both spins, and are converged to about 5%, except beside narrow peaks and in dips. Those at the Fermi level are averaged over about 0.1 eV, so beside a steep edge they take in its tail.", "The rest of the states lies in shells that aren't named, such as most elements' outer s, or in no orbital, as between the atoms. Most metals' empty p shells aren't projected on, so their neighbours' counts and shares take in part of that weight.", "These states are calculated without spin–orbit coupling, which would split In 5p.", "The remaining notes are on the crystal's structure and ground state.", "r²SCAN can give a metal moments that are too large, or that the real one lacks, and can choose the wrong order."], "values": {"filled_shells": {"Ti 3d": {"electrons_per_atom": 2.9, "centre_eV": -1.38, "lower_mark_eV": -3.8, "upper_mark_eV": -0.3}, "Nb 4d": {"electrons_per_atom": 4.5, "centre_eV": -1.83, "lower_mark_eV": -4.6, "upper_mark_eV": -0.6}, "In 5s": {"electrons_per_atom": 1.1, "centre_eV": -6.41, "lower_mark_eV": -9.0, "upper_mark_eV": -2.9}, "In 5p": {"electrons_per_atom": 2.4, "centre_eV": -3.24, "lower_mark_eV": -7.3, "upper_mark_eV": -1.1}}, "states_at_the_fermi_level_per_eV_per_atom": 0.53, "mean_states_per_eV_per_atom_in_ranges_from_the_fermi_level": {"−1.5 to 0 eV": 0.75, "−0.3 to 0 eV": 0.61, "0 to 0.3 eV": 0.48, "0 to 1.5 eV": 0.88}, "shares_at_the_fermi_level_percent": {"Ti 3d": 73, "In 5p": 12, "Nb 4d": 9, "In 5s": 1, "the rest": 5}, "states_at_the_fermi_level_per_eV_per_atom_of_its_element": {"Ti 3d": 0.93, "Nb 4d": 0.54, "In 5s": 0.009, "In 5p": 0.13}}, "structure": {"cell": {"a": 4.2, "b": 8.698, "c": 12.598}, "sites": [["Ti", "2a", 0, 0, 0], ["Ti", "4i", 0, 0, 0.3354], ["Ti", "4j", 0.5, 0, 0.1676], ["Nb", "2d", 0.5, 0, 0.5], ["In", "4h", 0, 0.2522, 0.5], ["In", "8l", 0, 0.2486, 0.167]], "relaxed_in": "r²SCAN", "starting_structure": "a calculated one from the Alexandria database"}, "ground_state": {"method": "r²SCAN", "program": "our DFT code", "energy_above_hull_meV_per_atom": 7, "magnetic_order": "antiferromagnetic"}, "notes_on_the_results": {"notes": ["Within 1.5 eV of the Fermi level the density of states, per eV and atom and averaged over about 0.1 eV, is highest (1.56) at the upper end of that range. Within 1.5 eV of the Fermi level it is lowest (0.47) at +0.25 eV."]}, "run_times": {"this_property": ["Our DFT code, r²SCAN single point with density of states (24 atoms, 108 k-points, 768-point k-mesh for the density of states, spin-polarised): 3.9 min on 16 vCPUs (AMD EPYC)."]}}